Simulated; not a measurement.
{"formula": "Sr2Ti6O11N2", "space_group": "Cm", "property": "electric field gradients and quadrupole couplings", "method": {"name": "r²SCAN", "program": "dft", "known_error": "In our tests on 74 crystals, 83 quadrupole couplings of various elements lay typically 10% from the measured ones, and within 25% four times in five, though small ones can be far off."}, "notes": ["The gradients are for atoms at rest. Vzz is the tensor's principal value of largest size. A coupling is the size of eQVzz/h, for the isotope's tabulated quadrupole moment Q (Stone, IAEA, INDC(NDS)-0833, 2021). A site's number counts its element's sites in the structure's order.", "The remaining notes are on the crystal's structure and ground state.", "The gap in r²SCAN is typically 20 to 30% too narrow, by our tests."], "caution": "Some of these results are doubtful; see the notes after them.", "values": {"sites": {"Sr1": {"Vzz_1e21_V_per_m2": 6.32, "asymmetry": 0.79, "isotope": "87Sr", "quadrupole_coupling_size_MHz": 46.6, "highest_NQR_line_MHz": 7.35}, "Sr2": {"Vzz_1e21_V_per_m2": 9.48, "asymmetry": 0.73, "isotope": "87Sr", "quadrupole_coupling_size_MHz": 69.9, "highest_NQR_line_MHz": 11.1}, "Ti1": {"Vzz_1e21_V_per_m2": -1.84, "asymmetry": 0.57, "isotope": "49Ti", "quadrupole_coupling_size_MHz": 11.0, "highest_NQR_line_MHz": 2.28}, "Ti2": {"Vzz_1e21_V_per_m2": -3.7, "asymmetry": 0.57, "isotope": "49Ti", "quadrupole_coupling_size_MHz": 22.1, "highest_NQR_line_MHz": 4.57}, "Ti3": {"Vzz_1e21_V_per_m2": 5.69, "asymmetry": 0.44, "isotope": "49Ti", "quadrupole_coupling_size_MHz": 34.0, "highest_NQR_line_MHz": 7.14}, "Ti4": {"Vzz_1e21_V_per_m2": 1.27, "asymmetry": 0.44, "isotope": "49Ti", "quadrupole_coupling_size_MHz": 7.57, "highest_NQR_line_MHz": 1.59}, "Ti5": {"Vzz_1e21_V_per_m2": -3.94, "asymmetry": 0.11, "isotope": "49Ti", "quadrupole_coupling_size_MHz": 23.5, "highest_NQR_line_MHz": 5.03}, "Ti6": {"Vzz_1e21_V_per_m2": 5.39, "asymmetry": 0.49, "isotope": "49Ti", "quadrupole_coupling_size_MHz": 32.2, "highest_NQR_line_MHz": 6.73}, "O1": {"Vzz_1e21_V_per_m2": -3.09, "asymmetry": 0.14, "isotope": "17O", "quadrupole_coupling_size_MHz": 1.91, "highest_NQR_line_MHz": 0.571}, "O2": {"Vzz_1e21_V_per_m2": 2.47, "asymmetry": 0.32, "isotope": "17O", "quadrupole_coupling_size_MHz": 1.53, "highest_NQR_line_MHz": 0.45}, "O3": {"Vzz_1e21_V_per_m2": -1.36, "asymmetry": 0.94, "isotope": "17O", "quadrupole_coupling_size_MHz": 0.84, "highest_NQR_line_MHz": 0.224}, "O4": {"Vzz_1e21_V_per_m2": 0.84, "asymmetry": 0.89, "isotope": "17O", "quadrupole_coupling_size_MHz": 0.521, "highest_NQR_line_MHz": 0.14}, "O5": {"Vzz_1e21_V_per_m2": 1.57, "asymmetry": 0.41, "isotope": "17O", "quadrupole_coupling_size_MHz": 0.972, "highest_NQR_line_MHz": 0.283}, "O6": {"Vzz_1e21_V_per_m2": -2.2, "asymmetry": 0.16, "isotope": "17O", "quadrupole_coupling_size_MHz": 1.36, "highest_NQR_line_MHz": 0.406}, "O7": {"Vzz_1e21_V_per_m2": -1.43, "asymmetry": 0.03, "isotope": "17O", "quadrupole_coupling_size_MHz": 0.888, "highest_NQR_line_MHz": 0.266}, "O8": {"Vzz_1e21_V_per_m2": -1.38, "asymmetry": 0.38, "isotope": "17O", "quadrupole_coupling_size_MHz": 0.851, "highest_NQR_line_MHz": 0.249}, "O9": {"Vzz_1e21_V_per_m2": 1.62, "asymmetry": 0.85, "isotope": "17O", "quadrupole_coupling_size_MHz": 1.0, "highest_NQR_line_MHz": 0.271}, "O10": {"Vzz_1e21_V_per_m2": 2.12, "asymmetry": 0.43, "isotope": "17O", "quadrupole_coupling_size_MHz": 1.31, "highest_NQR_line_MHz": 0.38}, "O11": {"Vzz_1e21_V_per_m2": -1.62, "asymmetry": 0.53, "isotope": "17O", "quadrupole_coupling_size_MHz": 1.0, "highest_NQR_line_MHz": 0.287}, "N1": {"Vzz_1e21_V_per_m2": 0.51, "asymmetry": 0.22, "Vzz_axis": "along c", "isotope": "14N", "quadrupole_coupling_size_MHz": 0.252, "highest_NQR_line_MHz": 0.203}, "N2": {"Vzz_1e21_V_per_m2": -2.32, "asymmetry": 0.11, "Vzz_axis": "towards a neighbouring Ti", "isotope": "14N", "quadrupole_coupling_size_MHz": 1.15, "highest_NQR_line_MHz": 0.89}}}, "structure": {"cell": {"a": 14.982, "b": 3.824, "c": 9.261, "beta": 99.4}, "sites": [["Sr", "2a", 0, 0, 0], ["Sr", "2a", 0.0927, 0, 0.5422], ["Ti", "2a", 0.3088, 0, 0.0265], ["Ti", "2a", 0.3742, 0, 0.3619], ["Ti", "2a", 0.4179, 0, 0.69], ["Ti", "2a", 0.663, 0, 0.8671], ["Ti", "2a", 0.7057, 0, 0.2225], ["Ti", "2a", 0.7765, 0, 0.5583], ["O", "2a", 0.178, 0, 0.9127], ["O", "2a", 0.2421, 0, 0.2177], ["O", "2a", 0.3761, 0, 0.8826], ["O", "2a", 0.4119, 0, 0.1729], ["O", "2a", 0.4773, 0, 0.5007], ["O", "2a", 0.5388, 0, 0.8021], ["O", "2a", 0.6045, 0, 0.0955], ["O", "2a", 0.6681, 0, 0.4005], ["O", "2a", 0.7801, 0, 0.0332], ["O", "2a", 0.8447, 0, 0.3562], ["O", "2a", 0.9062, 0, 0.6873], ["N", "2a", 0.3072, 0, 0.5422], ["N", "2a", 0.6985, 0, 0.6906]], "relaxed_in": "r²SCAN", "starting_structure": "a calculated one from the Materials Project"}, "ground_state": {"method": "r²SCAN", "program": "dft", "energy_above_hull_meV_per_atom": 41, "magnetic_order": "none"}, "notes_on_the_results": {"notes": ["By Löwdin's projections, N1's p orbital along the axis of Vzz holds 1.42 electrons, and the two across it 1.41 each on average; N2's p orbital along the axis of Vzz holds 1.35 electrons, and the two across it 1.38 each on average. These counts move charge from anions to cations, so they compare only between sites with like neighbours, and to about 0.03 electron. In our tests an imbalance of under 0.2 electron followed the gradient poorly.", "Where the asymmetry is near 1, Vzz's sign and axis say little."]}, "run_times": {"this_property": ["r²SCAN single point with electric field gradients (21 atoms, 144 k-points): 14 s on 16 vCPUs (AMD EPYC).", "r²SCAN single point (21 atoms, 144 k-points): 19 s on 16 vCPUs (AMD EPYC).", "Together these used 8.8 vCPU-minutes."]}}